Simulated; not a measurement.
{"formula": "MnCo2Pt8", "space_group": "C2/m", "property": "electric field gradients and quadrupole couplings", "method": {"name": "r²SCAN", "program": "dft", "known_error": "These runs use the DFT code's usual PAW data, as the ground state did."}, "notes": ["The gradients are for atoms at rest. Vzz is the tensor's principal value of largest size. A coupling is the size of eQVzz/h, for the isotope's tabulated quadrupole moment Q (Stone, IAEA, INDC(NDS)-0833, 2021). A site's number counts its element's sites in the structure's order.", "Spin–orbit coupling is left out, which can move the gradients at and beside Pt. In our tests it moved some heavy elements' by next to nothing, and Bi's in Bi₂Se₃ by over half.", "The gradients are those of the magnetic state, whose order, uneven filling of the orbitals or slight distortion can give a site a gradient or an asymmetry that the structure's symmetry forbids. Where it makes a site's atoms differ, the largest is given. An NQR line leaves out the hyperfine field of that order, which would split it.", "The remaining notes are on the crystal's structure and ground state.", "r²SCAN puts the magnetic metals Cr, Fe and Co too low in energy beside many of their compounds, so one that has been made can seem unstable, most of all where that element is among its competing phases.", "r²SCAN can give a metal moments that are too large, or that the real one lacks, and can choose the wrong order."], "caution": "Some of these results are doubtful; see the notes after them.", "values": {"sites": {"Mn": {"Vzz_1e21_V_per_m2": 0.94, "asymmetry": 0.68, "isotope": "55Mn", "quadrupole_coupling_size_MHz": 7.54, "highest_NQR_line_MHz": 2.1}, "Co": {"Vzz_1e21_V_per_m2": -3.84, "asymmetry": 0.48, "isotope": "59Co", "quadrupole_coupling_size_MHz": 39.0, "highest_NQR_line_MHz": 8.15}, "Pt1": {"Vzz_1e21_V_per_m2": 4.74, "asymmetry": 0.06, "Vzz_axis": "at 21° to its shortest bond (to Co)"}, "Pt2": {"Vzz_1e21_V_per_m2": -3.88, "asymmetry": 0.71, "Vzz_axis": "at 56° to its shortest bond (to Co)"}, "Pt3": {"Vzz_1e21_V_per_m2": -4.78, "asymmetry": 0.8, "Vzz_axis": "at 43° to its shortest bond (to Co)"}, "Pt4": {"Vzz_1e21_V_per_m2": 2.42, "asymmetry": 0.96, "Vzz_axis": "at 71° to its shortest bond (to Co)"}}}, "structure": {"cell": {"a": 13.999, "b": 3.889, "c": 6.125, "beta": 105.4}, "sites": [["Mn", "2a", 0, 0, 0], ["Co", "4i", 0.2728, 0, 0.3641], ["Pt", "4i", 0.0979, 0, 0.4544], ["Pt", "4i", 0.1816, 0, 0.9179], ["Pt", "4i", 0.3596, 0, 0.8071], ["Pt", "4i", 0.4521, 0, 0.2742]], "relaxed_in": "r²SCAN", "starting_structure": "a calculated one from the Alexandria database"}, "ground_state": {"method": "r²SCAN", "program": "dft", "energy_above_hull_meV_per_atom": 41, "magnetic_order": "ferromagnetic"}, "notes_on_the_results": {"notes": ["By Löwdin's projections in the DFT code, Pt1's d orbitals hold 9.03 electrons, and dxy + dx²−y² − (dxz + dyz)/2 − dz² is −0.04, with z along the axis of Vzz; Pt2's d orbitals hold 8.99 electrons, and dxy + dx²−y² − (dxz + dyz)/2 − dz² is −0.02, with z along the axis of Vzz; Pt3's d orbitals hold 9.01 electrons, and dxy + dx²−y² − (dxz + dyz)/2 − dz² is +0.07, with z along the axis of Vzz. These counts move charge from anions to cations, so they compare only between sites with like neighbours, and to about 0.03 electron. A positive imbalance makes Vzz more positive, but uneven p orbitals, which aren't counted, often outweigh it.", "The gradient at Pt1, Pt2, Pt3 and Pt4 is what is left of large parts that cancel.", "At Mn and Co, a coarser mesh of k-points may change the gradient by up to a quarter, or by 0.04 × 10²¹ V/m² where it is small.", "We haven't compared a gradient at Pt1, Pt2, Pt3 and Pt4 with measurement, so the known error doesn't cover it.", "Where the asymmetry is near 1, Vzz's sign and axis say little."]}, "run_times": {"this_property": ["r²SCAN single point with electric field gradients (11 atoms, 1,280 k-points, spin-polarised): 3.7 min on 16 vCPUs (Intel Xeon).", "r²SCAN single point with electric field gradients on a coarser k-mesh as a check (11 atoms, 600 k-points, spin-polarised): 2.0 min on 16 vCPUs (Intel Xeon).", "r²SCAN single point (11 atoms, 588 k-points, spin-polarised): 90 s on 16 vCPUs (AMD EPYC).", "Together these used 1.9 vCPU-hours."]}}